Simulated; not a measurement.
{"formula": "Ca2Pt2Ag", "space_group": "Immm", "property": "surface energy and work function", "of": {"face": "(0 1 1)", "termination": "half a plane of Ag, with Pt at 1.28 Å beneath it as cut"}, "method": {"name": "r²SCAN on a slab", "program": "dft", "known_error": "In our r²SCAN tests, work functions were 0.2 eV too low on average and up to 0.7 (37 faces of 16 crystals), and five elements' mean surface energies within 21% of measurement; compounds' are untested."}, "notes": ["The surface stress is rough: in our test on one face of a metal, it went from 0.8 to 1.9 N/m with the mesh and the thickness.", "The cut leaves half of one plane on each side, and a face that ends in a whole plane can have very different values.", "The slab is bare and stoichiometric. A learned potential (PET-OMat) chose its cut and starting positions, from which r²SCAN relaxed it. A reconstruction may have been missed, and no other thickness was tried.", "The values leave out spin–orbit coupling."], "structure": {"cell": {"a": 4.488, "b": 5.72, "c": 8.403}, "sites": [["Ca", "4i", 0, 0, 0.2989], ["Pt", "4g", 0, 0.271, 0], ["Ag", "2b", 0, 0.5, 0.5]], "relaxed_in": "r²SCAN", "starting_structure": "a calculated one, made by putting other elements into a structure from the Materials Project or the Crystallography Open Database and relaxing it with the learned potential PET-OMat", "slab": {"atoms": 30, "thickness_A": 14.2, "surface_cell": {"a": 5.56, "b": 8.44, "gamma": 76.8}}}, "values": {"surface_energy_J_per_m2": 1.05, "work_function_eV": 3.72, "tensile_surface_stress_averaged_over_directions_N_per_m": 0.8, "outer_atoms_move_out_from_slab_middle_A": {"Ag": -0.13}}, "ground_state": {"method": "r²SCAN", "program": "dft", "energy_above_hull_meV_per_atom": 0, "magnetic_order": "none"}, "notes_on_the_results": {"notes": ["The cut breaks 17.5 Ca–Ag (3.32 to 3.37 Å), 8.8 Ca–Ca (3.73 Å), 8.8 Ca–Pt (2.95 Å), 8.8 Pt–Ag (2.73 Å) and 4.4 Pt–Pt (3.10 Å) bonds per nm², for the two new faces together.", "Another cut of this face gives 1.08 J/m², as the mean of its two sides."]}, "run_times": {"this_property": ["The learned potential PET-OMat, first guess at the structure, which DFT may not use (5 atoms): 9 s on 4 vCPUs (AMD EPYC).", "The learned potential PET-OMat, screening and relaxations of candidate slabs, 3 runs (at most 112 atoms): from 36 s (1 face) to 68 s (12 faces) on 16 vCPUs, summing to 2.4 min.", "r²SCAN relaxation in a fixed cell (20 atoms, 63 k-points, cell with vacuum, 4 steps): 20 s on 16 vCPUs (AMD EPYC).", "r²SCAN single point, 3 runs: from 25 s (20 atoms, 130 k-points, cell with vacuum) to 30 s (10 atoms, 1,020 k-points) on 16 vCPUs (AMD EPYC), summing to 81 s.", "r²SCAN single point (5 atoms, 2,080 k-points): 2.3 min on 4 vCPUs (Intel Xeon Platinum 8488C).", "r²SCAN relaxation in a fixed cell, 4 runs (cell with vacuum, 4 steps): from 28 s (15 atoms, 81 k-points) to 74 s (30 atoms, 35 k-points) on 16 vCPUs (AMD EPYC), summing to 3.3 min.", "r²SCAN single point, 5 runs: from 24 s (5 atoms, 2,366 k-points) to 2.0 min (40 atoms, 60 k-points, cell with vacuum) on 16 vCPUs, summing to 4.7 min.", "r²SCAN single point (5 atoms, 1,700 k-points): 44 s on 4 vCPUs (AMD EPYC).", "Together these used 3.5 vCPU-hours.", "These runs were for 5 cuts of its faces together."]}}